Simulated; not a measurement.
{"property": "adsorption energy", "adsorbate": "SiH4", "adsorbate_name": "silane", "adsorbate_formula": "H4Si", "surface": "bare rutile GeO₂(110)", "series": ["Adsorption of the hydrides of Si, P, S and Cl on bare rutile GeO₂(110), changing the element", "Adsorption of the chlorosilanes on bare rutile GeO₂(110), changing the number of Cl", "Adsorption of SiH4 on the bare (110) faces of rutile oxides, changing the metal"], "definition": "The energy of the slab with one adsorbate, less those of the relaxed clean slab and the free adsorbate, so that a negative one means binding. It has no zero-point, thermal or spin–orbit term.", "method": "Plane-wave PAW DFT, with a dipole correction and Gaussian smearing of 0.01 eV, extrapolated to none. r²SCAN+rVV10 relaxed the slabs at a cutoff of 570 eV with the Γ point. rev-vdW-DF2, RPBE-D3, HSE06-D3 and ωB97M-V are self-consistent single points on those structures, at 510 eV (570 for ωB97M-V). D3 is the dftd3 library's, with zero damping for RPBE and Becke–Johnson damping for HSE06. The free adsorbate is in a box, at Γ. The DFT code's cutoffs are the middle of a smooth edge, and its single points have its search for lower electronic states. The slab's runs have no spin, and that with the adsorbate was tested for a magnetic state.", "slab": "The slab was cut from the bulk crystal, with 4 trilayers, of which the lowest 2 are held. Its back is bare and relaxed. Its cell has 96 O and 48 Ge, and one adsorbate on one side, which is 0.93 per nm².", "search": "The learned potential PET-MAD with D3 proposed poses from 80 starts and 48 further moves, and a second search proposed other sites for a product. DFT took a few steps in 13 trials, and went on to relax 7. The search was for the whole molecule, and didn't look for its reactions, whose products may lie much lower. Starts were put in contact, so a barrier may lie between the gas and a structure here.", "known_errors": "Against 25 measured energies of small molecules on bare MgO, TiO₂ and ZnO, r²SCAN+rVV10 passed our check. It missed them by 0.12 eV on average (20% of their mean), always binding too strongly, and changes between like cases by 0.08 eV (23%). The other methods' errors in the energies were 9% in rev-vdW-DF2, 17% in RPBE-D3, 24% in HSE06-D3 and 19% in ωB97M-V. None of those adsorbates had Si, so this case counts as unchecked. In 76 adsorptions of molecules on silicon and, less often, its oxide and nitride, mostly weak ones, the mean differences from our values corrected to CCSD(T) were 8% (0.05 eV) for r²SCAN+rVV10, 10% for rev-vdW-DF2, 12% for ωB97M-V, 15% for RPBE-D3 and 17% for HSE06-D3. In 70 random cases, two searches that were at least as thorough as this one differed by over 0.05 eV in five (by up to 1.2 eV, or about 50%), and in a sixth only one of them found a minimum with the molecule whole. So a lower structure is missed in a few per cent or more. In 25 cases, 1.3 to 2 times the area moved the energy by 0.02 eV on average (1%), and 0.19 at most. In 27 cases on nine crystalline faces, a slab half as thick again moved it by 0.01 eV on average (1%) and 0.08 at most, but on rutile TiO₂(110) the thickness moved it by up to 0.3 eV (12%).", "notes": ["Binding on this face changes with the number of layers. On the bare slab, split water is bound about 0.1 eV (7%) more weakly than with five or six."], "adsorption_energy_eV": {"r²SCAN+rVV10": -0.52, "rev-vdW-DF2": -0.43, "RPBE-D3": -0.36, "HSE06-D3": -0.57, "ωB97M-V": -0.54}, "agreement": "The 5 functionals agree on the sign. They span 0.21 eV, or 40% of r²SCAN+rVV10's value.", "lower_product_from_another_start": {"about": "So in r²SCAN+rVV10 the whole adsorbate is at best metastable. The barrier to this wasn't calculated and may be high, and other products may lie lower.", "binding": "It is split into SiH3 (bonded to the surface's O) and H (bonded to the surface's Ge). Within the adsorbate 1 Si–H bond opened.", "energy_from_the_same_zero_eV": {"r²SCAN+rVV10": -1.92, "rev-vdW-DF2": -1.74, "RPBE-D3": -1.54, "HSE06-D3": -1.97, "ωB97M-V": -2.02}}, "log10_of_the_desorption_rate_per_s": {"about": "Only an estimate, which takes the binding energy for the barrier. Its prefactor of 1e15 per second is assumed, and could be off by two or three powers of ten. Each 0.1 eV of error in the energy is about another, and r²SCAN+rVV10 mostly binds too strongly, so the true rate is probably higher, and may lie outside the range. A reaction may come first.", "150 °C": {"r²SCAN+rVV10": 9, "range_over_the_functionals": [8, 11]}, "300 °C": {"r²SCAN+rVV10": 10, "range_over_the_functionals": [10, 12]}}, "in_r²SCAN+rVV10": {"geometry": {"about": "A bond here is a distance within 0.4 Å of the sum of two covalent radii, or 0.3 Å with H, and a partial one within about 0.7 Å.", "binding": "Its H is near enough to the surface's Ge for a long or partial bond.", "bonds_to_the_surface": {"adsorbate H (which had bonds to 1 Si) to surface Ge (which had bonds to 5 O)": {"ang": [2.02], "bond_index_ICOBI": [0.15]}}, "height_of_its_lowest_Si_over_the_outermost_O_ang": 1.83, "its_most_changed_bonds_free_and_adsorbed_ang": {"Si–H": [[1.481, 1.515], [1.481, 1.474], [1.481, 1.474], [1.481, 1.481]]}, "largest_move_in_the_slab_but_for_H_ang": {"Ge": 0.06}, "shortest_distance_to_its_periodic_images_ang": 8.59}, "parts_of_the_energy_eV": {"straining_the_slab": 0.08, "straining_the_adsorbate": 0.04, "joining_the_two_in_those_shapes": -0.64}, "rVV10's_term_within_the_whole_eV": -0.21, "bader_charges_e": {"net_on_the_adsorbate's_atoms": 0.11, "at_its_closest_bonds_before_and_after": {"adsorbate H (which had bonds to 1 Si)": [-0.69, -0.67], "surface Ge (which had bonds to 5 O)": [2.53, 2.5]}}, "dipole_of_the_free_adsorbate_debye": 0.0, "shift_of_the_vacuum_level_on_adsorption_eV": -0.67, "vibrations": {"about": "Harmonic and unscaled. The slab is fixed. Modes against the surface are rough, and those under 100 cm⁻¹ aren't listed.", "free_per_cm": [2243, 2243, 2242, 2233, 977, 977, 908, 907, 907], "adsorbed_per_cm": [2292, 2274, 2227, 2066, 985, 930, 928, 881, 861, 408, 294, 135, 110], "change_of_zero_point_energy_on_adsorption_eV": 0.05}, "structure": {"about": "In Å, from the slab's nearest atom, with z along the outward normal.", "cell_ang": [[10.619, 0.0, 0.0], [3.333, 10.083, 0.0], [0.0, 0.0, 29.0]], "adsorbate": ["Si 0.68 0.49 3.23", "H -0.30 1.30 3.98", "H -0.06 -0.04 2.02", "H 1.16 -0.70 3.96", "H 1.81 1.31 2.73"], "nearest_atoms_of_the_slab": ["Ge 0.00 0.00 0.00", "O -1.86 0.09 0.21", "O -0.50 -1.79 0.21", "O 1.86 -0.09 0.19", "O 0.50 1.79 0.18", "Ge 2.33 1.68 -0.08", "O -1.80 2.50 1.39", "O 1.81 -2.49 1.39", "O 0.51 4.19 1.40", "O 4.14 -0.84 1.40", "O 2.82 3.46 0.23", "O 4.17 1.59 0.23", "Ge -2.33 -1.69 -0.08", "Ge -2.98 1.67 0.32", "Ge 0.65 -3.36 0.32", "Ge -0.65 3.36 0.31", "Ge 2.98 -1.68 0.31", "O 0.00 0.00 -1.83"]}}, "orbital_levels_from_the_vacuum_eV": {"about": "A thin slab's edges differ from a thick crystal's, and may be those of either face. An empty level within 1.2 eV of the vacuum is left out.", "r²SCAN+rVV10": {"clean_slab_over_the_whole_zone": {"highest_filled": -8.26, "lowest_empty": -5.97}, "free_adsorbate": {"highest_filled": -8.83}, "with_the_adsorbate_on_the_mesh": {"highest_filled": -7.62, "lowest_empty": -5.29, "shares_of_those_on_the_adsorbate": [0.0, 0.01]}}, "HSE06": {"clean_slab_over_the_whole_zone": {"highest_filled": -9.12, "lowest_empty": -5.63}, "free_adsorbate": {"highest_filled": -9.45}, "with_the_adsorbate_on_the_mesh": {"highest_filled": -8.5, "lowest_empty": -4.95, "shares_of_those_on_the_adsorbate": [0.0, 0.01]}}}, "runs_below": "They are those on the slab with its adsorbate, and any that ran out of memory. The references' had like inputs, and are left out with their warnings. The first steps were stopped after six on purpose, which the DFT code can call a failure.", "run_times": ["search for poses with the learned potential PET-MAD-S 1.6.0 and D3 (149 atoms): 818 s on 16 vCPUs (Intel Xeon).", "r²SCAN+rVV10 first steps from several poses in the DFT code, 4 runs (149 atoms): 160 to 281 s each on 8 vCPUs (AMD EPYC).", "r²SCAN+rVV10 relaxation, 7 runs (149 atoms): 60 to 110 s each on 8 vCPUs (AMD EPYC).", "relaxations with a learned potential, and not DFT (149 atoms): 22 s on one shared H100.", "r²SCAN+rVV10 forces at displaced structures, for vibrations, in the DFT code (149 atoms): 712 s on 8 vCPUs (AMD EPYC).", "r²SCAN+rVV10 single point, 3 runs (149 atoms): 86 to 203 s each on 8 vCPUs (AMD EPYC).", "rev-vdW-DF2 and RPBE single points, 2 runs (149 atoms): 29 to 31 s each on 8 vCPUs (AMD EPYC).", "HSE06 single point (149 atoms): 13 s on one H200.", "ωB97M-V single point (149 atoms): 32 s on one H200.", "HSE06 single point (149 atoms): 15 s on one H100.", "ωB97M-V single point (149 atoms): 27 s on one H100."]}